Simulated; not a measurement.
{"formula": "Dy3GaO6", "space_group": "Cmc2_1", "property": "dielectric response", "method": {"name": "r²SCAN perturbation theory, at 0 K", "program": "our DFT code", "known_error": "In our tests against measurements, in r²SCAN, electronic permittivities of main-group and closed-shell compounds were typically 4% too high (65 crystals), and static ones under 20 were 4% off (85, mostly measured at room temperature); in oxides with 4f in the core, three electronic ones were within 7% and four static ones under 30 were 1 to 22% off."}, "notes": ["The indices and the reflectance, at normal incidence, hold well below the gap and above the vibrations, and the polarisability is by Clausius and Mossotti's relation. A single permittivity is a mean over directions, and the single index and the reflectance follow from the mean electronic permittivity. The principal indices are listed lowest first, and the birefringence is their spread.", "Tensors have x along a and y in the plane of a and b, and a Born tensor is that of the atom at its site's listed position, with a row for each direction of the field. An element's sites are numbered in the structure's order.", "The listed frequencies are harmonic, at Γ and transverse, with each degenerate set given once. Stability away from Γ wasn't calculated.", "The static permittivity is for a cell that keeps its shape, so it leaves out any part from a piezoelectric strain.", "The remaining notes are on the crystal's structure and ground state.", "Dy is calculated as trivalent, with its 4f electrons held in the core, so their moment and levels are left out. Its PAW file is pslibrary's, regenerated with an added f projector that was set by agreement with VASP.", "The gap in r²SCAN is usually too narrow, but the 4f levels that are left out, above all Pr's and Tb's, can really lie inside a wide gap, and make the real one narrower still."], "structure": {"cell": {"a": 8.828, "b": 11.065, "c": 5.399}, "sites": [["Dy", "4a", 0, 0.1023, 0], ["Dy", "8b", 0.1929, 0.3948, 0.0479], ["Ga", "4a", 0, 0.3069, 0.5787], ["O", "4a", 0, 0.284, 0.2423], ["O", "4a", 0, 0.4611, 0.7208], ["O", "8b", 0.1603, 0.0163, 0.2748], ["O", "8b", 0.158, 0.2365, 0.7567]], "relaxed_in": "r²SCAN", "starting_structure": "a measured one from the Crystallography Open Database"}, "values": {"static_permittivity": 13.3, "electronic_permittivity": 3.88, "ionic_permittivity": 9.45, "refractive_index": 1.97, "principal_refractive_indices": [1.957, 1.961, 1.995], "birefringence": 0.038, "reflectance_below_the_gap": 0.107, "electronic_polarisability_Å3_per_formula_unit": 15.4, "static_permittivity_tensor": [[13.7, 0, 0], [0, 13.1, 0], [0, 0, 13.2]], "electronic_permittivity_tensor": [[3.85, 0, 0], [0, 3.83, 0], [0, 0, 3.98]], "born_charges_e": [{"site": "Dy1", "mean": 3.71, "tensor": [[3.64, 0, 0], [0, 3.66, -0.16], [0, -0.11, 3.84]]}, {"site": "Dy2", "mean": 3.79, "tensor": [[3.87, 0.32, 0.2], [0.22, 3.76, -0.03], [0.11, -0.07, 3.74]]}, {"site": "Ga", "mean": 2.67, "tensor": [[2.45, 0, 0], [0, 2.59, -0.11], [0, -0.01, 2.98]]}, {"site": "O1", "mean": -2.3, "tensor": [[-2.03, 0, 0], [0, -2.19, 0], [0, -0.03, -2.67]]}, {"site": "O2", "mean": -2.21, "tensor": [[-2.2, 0, 0], [0, -2.41, 0.16], [0, 0.21, -2.01]]}, {"site": "O3", "mean": -2.47, "tensor": [[-2.57, -0.08, -0.23], [-0.04, -2.16, -0.14], [-0.13, -0.11, -2.67]]}, {"site": "O4", "mean": -2.26, "tensor": [[-2.23, 0.26, 0.07], [0.32, -2.42, -0.24], [0.19, -0.24, -2.13]]}], "infrared_active_frequencies_cm-1": [100, 109, 114, 115, 126, 130, 135, 161, 163, 174, 183, 188, 197, 216, 225, 243, 247, 254, 310, 314, 319, 344, 353, 360, 361, 362, 365, 375, 407, 423, 433, 437, 458, 495, 529, 559, 570, 585, 593, 596, 623, 645, 649, 677], "permittivity_that_each_adds": [0.04, 0.05, 0.16, 0.05, 0.01, 0.01, 0.01, 0.0, 0.79, 1.06, 0.26, 0.41, 0.01, 0.07, 0.01, 0.0, 0.0, 0.08, 0.26, 1.74, 1.89, 0.15, 0.19, 1.22, 0.0, 0.01, 0.03, 0.14, 0.1, 0.21, 0.06, 0.04, 0.01, 0.0, 0.0, 0.01, 0.12, 0.0, 0.0, 0.12, 0.11, 0.0, 0.0, 0.0], "other_optical_frequencies_cm-1": [75, 117, 133, 142, 174, 248, 302, 361, 383, 394, 433, 571, 618], "highest_polar_longitudinal_frequency_cm-1": 687}, "ground_state": {"method": "r²SCAN", "program": "our DFT code", "energy_above_hull_meV_per_atom": 0, "magnetic_order_without_4f_moments": "none"}, "notes_on_the_results": {"notes": ["Of the 9.45 that the ions add to the mean permittivity, 1.89 comes from the vibration at 319 cm⁻¹ (kinetic energy 83% O and 10% Ga), 1.74 from that at 314 cm⁻¹ (83% O and 11% Ga) and 1.22 from that at 360 cm⁻¹ (87% O). The lowest vibration that adds 0.1 or more is at 114 cm⁻¹ (95% Dy), and adds 0.16. The polar vibrations' mean frequency, weighted by what each adds and taken over inverse squares, is 241 cm⁻¹. That leaves out those under 114 cm⁻¹, which together add only 0.10.", "The lowest optical vibration's kinetic energy is 81% Dy and 13% Ga, and the highest one's 95% O."]}, "run_times": {"this_property": ["Our DFT code, r²SCAN DFPT Γ-point phonons, permittivity and Born charges with their ground state (20 atoms, 48 k-points, 96-point k-mesh for the field's response in a reduced basis): 1.7 min on one H100 GPU."]}}